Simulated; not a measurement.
{"formula": "CaMgIn2", "space_group": "P4/mmm", "property": "plasma frequency and Fermi velocity", "method": {"name": "r²SCAN", "program": "The DFT code and BoltzTraP2 26.3.1", "known_error": "In our tests on 28 metals, its plasma frequencies missed the measured ones by 13% in the median and were mostly too high, most of all in the magnets Fe and FeSn, at 1.7 and 2.6 times the measured."}, "notes": ["BoltzTraP2 interpolated the bands from 1183 irreducible k-points. The sums over the Fermi surface are at 300 K, without spin–orbit coupling. The plasma frequency is Drude's, unscreened. All electrons are taken to have one mean free path λ, which isn't calculated. Correlations that make electrons heavier are left out."], "structure": {"cell": {"a": 3.659, "c": 7.518}, "sites": [["Ca", "1a", 0, 0, 0], ["Mg", "1b", 0, 0, 0.5], ["In", "2h", 0.5, 0.5, 0.2823]], "relaxed_in": "r²SCAN", "starting_structure": "a calculated one from the Alexandria database"}, "values": {"plasma_frequency_eV": 6.43, "rms_fermi_velocity_1e5_m_per_s": 11.6, "resistivity_times_mean_free_path_1e-16_ohm_m2": 14.6, "lowest_plasma_frequency_eV": 4.44, "highest_plasma_frequency_eV": 7.22, "resistivity_times_mean_free_path_along_best_axis_1e-16_ohm_m2": 11.9, "resistivity_times_mean_free_path_along_worst_axis_1e-16_ohm_m2": 26.1}, "ground_state": {"method": "r²SCAN", "program": "dft", "energy_above_hull_meV_per_atom": 60, "magnetic_order": "none"}, "notes_on_the_results": {"notes": ["The plasma frequency is 7.22 eV in the ab plane and 4.44 along c, with a root mean square of 6.43. On their own k-mesh, these sums have 0.30 states per eV and atom at the Fermi level.", "The resistivity times λ is 11.9 × 10⁻¹⁶ Ω m² in the ab plane and 26.1 along c, with a harmonic mean of 14.6."]}, "run_times": {"this_property": ["r²SCAN single point with band energies, 6 runs (4 atoms, 432 k-points): from 13 s (bands at 84 k-points) to 33 s (bands at 476 k-points) on 4 vCPUs (Intel Xeon), summing to 2.0 min.", "r²SCAN single point with band energies (4 atoms, 432 k-points, bands at 1,183 k-points): 11 s on 16 vCPUs (Intel Xeon).", "BoltzTraP2, band interpolation and Boltzmann transport, 4 runs (4 atoms, 5 bands): from 7 s (84 irreducible k-points) to 13 s (1,183 irreducible k-points) on 4 vCPUs (AMD EPYC), summing to 38 s.", "Together these used 13 vCPU-minutes."]}}